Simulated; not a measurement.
{"formula": "Rb4ThMo4O16", "space_group": "C2/c", "property": "point defect", "of": {"defect": "Th on Rb's site", "site": ["Rb", "8f", 0.1106, 0.2483, 0.2058]}, "method": {"name": "DD-RSH-CAM supercell at one k-point, with the atoms held where r²SCAN left them after a search in PBEsol, and corrected for its size", "program": "VASP 6.6.1, with our DFT code for the band gap and the permittivities, and pydefect 0.10.1 for the correction"}, "notes": ["Where Th has a partly filled d or f shell, its levels are less sure, since its structures and spins come from semilocal functionals, and a hybrid too can misplace such a shell.", "Each charge's spin was chosen at a k-point that splits degenerate levels, and in PBEsol unless another came close there, so a higher one may be the true one. Only the nearest neighbours are listed, so longer bonds may be left out.", "The remaining notes are on the crystal's structure and ground state.", "In a wide-gap oxide of Ti, V, Nb, Ta, Mo or W, the gap in r²SCAN is typically 0 to 15% below the measured edge of absorption, by our tests."], "caution": "Some of these results are doubtful; see the notes after them.", "structure": {"cell": {"a": 26.921, "b": 6.39, "c": 11.408, "beta": 114.05}, "sites": [["Rb", "8f", 0.1106, 0.2483, 0.2058], ["Rb", "8f", 0.2253, 0.2523, 0.6494], ["Th", "4e", 0, 0.7475, 0.25], ["Mo", "8f", 0.0509, 0.2453, 0.474], ["Mo", "8f", 0.1637, 0.2176, 0.9182], ["O", "8f", 0.0027, 0.0535, 0.381], ["O", "8f", 0.0318, 0.362, 0.5919], ["O", "8f", 0.0554, 0.4408, 0.3678], ["O", "8f", 0.0911, 0.1583, 0.8393], ["O", "8f", 0.114, 0.1328, 0.5546], ["O", "8f", 0.1806, 0.4221, 0.8389], ["O", "8f", 0.1834, 0.2852, 0.0804], ["O", "8f", 0.1976, 0.01, 0.4051]], "relaxed_in": "r²SCAN", "starting_structure": "a measured one from the Crystallography Open Database"}, "values": {"host_band_gap_eV": 7.25, "stable_charges": null, "transition_levels": [{"charges": "+3/+1", "above_valence_band_eV": 4.78, "below_conduction_band_eV": 2.47}, {"charges": "+1/-1", "above_valence_band_eV": null, "below_conduction_band_eV": null}]}, "ground_state": {"method": "r²SCAN", "program": "our DFT code", "energy_above_hull_meV_per_atom": 0, "magnetic_order": "none"}, "notes_on_the_results": {"notes": ["Charges from +3 to −1 were calculated, in a supercell of 100 atoms whose images lie 12.8 Å apart. There, at one mean-value k-point, away from Γ, VASP relaxed 25 defect structures with PBEsol, and then, with r²SCAN, the best at each charge that the defect held. A relaxation stops, often at its first step in the second functional, once it is predicted to gain under 4 meV more in the first or 8 meV in the second, and that gain is counted. One that runs out of steps may have up to 50 meV left. The size correction (after Kumagai and Oba) uses a static permittivity of 7.3 to 10.3 by axis. Of two sites it is on the one that is lowest at a charge of +3, by 0.02 eV in PBEsol. Its other charges were started only there, and on another site its levels may differ.", "VASP then ran DD-RSH-CAM on five of the defect's structures and on the perfect cell, with the atoms held. Those are the states that were stable in r²SCAN or might become so, with any other spin that lay lowest in PBEsol but that neither of the two could hold, and the hybrid hasn't tested any other charge. The valence-band top is the perfect cell's highest level, moved by r²SCAN's step from its k-point to the true top, and the gap of 7.2 eV is DD-RSH-CAM's by our DFT code. These values leave out spin–orbit coupling, which hardly changes the ground state's gap. DD-RSH-CAM's share of exact exchange falls from 100% at short range to 33% at long range, which is the inverse of the crystal's electronic permittivity, and is half way between at 0.4 Å. Where a band edge is made of d levels whose shell isn't full, DD-RSH-CAM's gap can be far too wide: by 1 to 3 eV in the monoxides from MnO to NiO (Liu et al., 2020, J. Phys.: Condens. Matter 32, 015502). In our tests it is 0.7 eV too wide in TiO₂, whose shell is empty, and in LiCoO₂, whose cobalt has no moment, it is 6.5 eV where HSE06 gives 4.2. Where a band edge is made of f levels, DD-RSH-CAM's gap can be far too wide. In our tests of CeO₂ and ThO₂, whose f shells are empty, it is 5.0 and 7.3 eV, where HSE06 gives 3.6 and 6.1.", "The study in r²SCAN has these doubts. At a charge of −1, but for the move of the conduction-band bottom to HSE06's, electrons are bound hardly more deeply than in the perfect crystal, if at all, and may lie on the host. So that charge isn't counted. Whether a charge more negative than 0 is stable isn't known, since that turns on an energy that this method can't give. The hybrid ran only on its structures, so a level beside a charge of −1 isn't settled here either.", "As the Fermi level rises through the gap, the defect's charge seems to go from +3 to +1, then −1. (+3/+1) lies 4.78 eV above the valence-band top and 2.47 eV below the conduction-band bottom. It takes more than one electron at once, but there the charge +2 lies 0.02 eV higher, so near that a negative U isn't shown. (+1/−1) isn't settled, and came out 5.44 eV above the valence-band top and 1.80 eV below the conduction-band bottom. It takes more than one electron at once, but there the charge 0 lies 0.01 eV higher, so near that a negative U isn't shown.", "Counting from the valence-band top, the study from r²SCAN's energies, in HSE06's gap of 5.1 eV, has (+3/+2) at 3.61 eV; (+2/+1) at 3.76 eV; (+1/0) at 4.33 eV; (0/−1) at 4.40 eV. That puts (+3/+2) 1.54 eV, (+2/+1) 1.38 eV, (+1/0) 0.82 eV and (0/−1) 0.75 eV below HSE06's conduction-band bottom. Not all of that study's levels are settled.", "At a charge of +3, it has 8 O at 2.29 to 2.69 Å, where Rb had 8 O at 2.82 to 3.18 Å, and lies 0.3 Å off the site, and 2 O atoms have moved 0.8 to 1.0 Å towards the defect's site. At a charge of +1, with two unpaired electrons and 83% of the atoms' spin on two Mo, it has 8 O at 2.32 to 2.67 Å, where Rb had 8 O at 2.82 to 3.18 Å, and lies 0.3 Å off the site, and 7 O atoms have moved 0.7 to 0.9 Å off their sites. At a charge of −1, with four unpaired electrons and 85% of the atoms' spin on four Mo, it has 8 O at 2.30 to 2.71 Å, where Rb had 8 O at 2.82 to 3.18 Å, and lies 0.5 Å off the site, and 5 O atoms have moved 0.7 to 0.9 Å off their sites.", "At a charge of +2, DD-RSH-CAM leaves a force of 1.6 eV/Å, net of any in the perfect cell, on an atom of a localised state that misses being stable by 0.02 eV, so that state might gain up to some tenths of an eV by relaxing."], "on_the_method": {"known_error": "This sort of defect wasn't checked systematically, but donors' levels deeper than 0.1 eV were 0.4 eV from measured ones on average, and anion vacancies' 0.2 eV."}}, "run_times": {"this_property": ["Our DFT code, r²SCAN DFPT permittivity and Born charges with their ground state (50 atoms, 15 k-points, further k-points of its own for the field's response): 79 s on 16 vCPUs (Intel Xeon).", "Our DFT code, RPA@r²SCAN dielectric matrix at one q-point with its ground state (50 atoms, 3 k-points, 3,738 empty bands, 100 eV screening cutoff): 7.9 min on 16 vCPUs (AMD EPYC).", "Our DFT code, DD-RSH-CAM single point (50 atoms, 9 k-points): 4.9 min on 32 vCPUs (Intel Xeon).", "Our DFT code, DD-RSH-CAM's screened stand-in single point with band energies (50 atoms, 9 k-points, bands at 4 k-points): 8.1 min on 32 vCPUs (Intel Xeon).", "Our DFT code, r²SCAN single point (50 atoms, 15 k-points): 12 s on 16 vCPUs (AMD EPYC).", "Our DFT code, HSE06 single point with band energies (50 atoms, 9 k-points, bands at 4 k-points): 6.1 min on 32 vCPUs (AMD EPYC).", "Our DFT code, r²SCAN single point with band energies (50 atoms, 36 k-points, bands at 4 k-points): 22 s on 16 vCPUs (AMD EPYC).", "Our DFT code, r²SCAN DFPT Γ-point phonons, permittivity and Born charges with their ground state (50 atoms, 15 k-points, further k-points of its own for the field's response): 4.4 min on 16 vCPUs (AMD EPYC).", "pydefect, finite-size charge corrections, 29 runs: 2 to 4 s each on 4 vCPUs, summing to 73 s.", "Its runs, timed or not, include those on the perfect crystal, and the semilocal search for the defect's structures."]}}